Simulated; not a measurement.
{"formula": "K4AuHI2", "space_group": "P2/m", "property": "relaxed structure and formation energy", "method": {"name": "r²SCAN+rVV10", "program": "our DFT code"}, "notes": ["A learned potential took the relaxation's first steps, and DFT finished it. No distortion of lower symmetry was looked for, except any that an order of spins or orbitals brings, so the crystal may be unstable against one.", "The values with spin–orbit coupling rest on a further run, with no atom moved. All the others leave it out. In our tests on six compounds, our DFT code and VASP differed by 0.01 eV per atom on average in the coupling's effect on the formation energy.", "The hull is built from a list of measured and predicted phases of these elements, in the same method. Most of those were relaxed by a learned potential and then loosely by DFT, which in a few left the potential's cell as it was.", "In our tests the cohesive energies of 22 transition metals missed by 0.4 eV per atom on average, and a compound carries its elements' errors in proportion.", "A label such as K1 counts that element's sites, in the structure's order.", "The formation energy is relative to bcc K, fcc Au, H₂ molecules and solid I₂.", "Our list of phases has no other structure of this formula, so none was compared.", "In our tests on compounds of Rh, Ir, Pd, Pt or Au with oxygen or a halogen, the gap in r²SCAN+rVV10 was typically 30 to 50% narrower than HSE06's, which may itself be too wide.", "With spin–orbit coupling a gap in r²SCAN+rVV10 is usually too narrow, so it needn't be nearer the real one than the gap without."], "values": {"formation_energy_eV_per_atom": -0.912, "energy_above_hull_meV_per_atom": 80, "cohesive_energy_eV_per_atom": 2.5, "band_gap_eV": 2.8, "gap_is_direct": true, "least_direct_gap_eV": 2.8, "density_g_per_cm3": 3.45, "volume_Å3_per_atom": 36.6, "magnetic_order": "none", "formation_energy_with_spin_orbit_eV_per_atom": -0.887, "band_gap_with_spin_orbit_eV": 2.68, "least_direct_gap_with_spin_orbit_eV": 2.68, "dimensions_of_bonding": 3, "is_polar": false, "nearest_neighbours_Å": {"K–H": 3.09, "K–Au": 3.26, "K–I": 3.39}, "neighbours": {"K1": "2 H at 3.14 Å, 1 Au at 3.26 Å and 3 I (1 at 3.39 and 2 at 3.51 Å)", "K2": "1 H at 3.09 Å, 2 Au at 3.26 Å and 3 I (2 at 3.40 and 1 at 3.55 Å) [KHI₃, with angles of 85, 87, 92 and 177°]", "Au": "6 K at 3.26 Å [octahedron, angles 83 to 97°]", "H": "6 K (2 at 3.09 and 4 at 3.14 Å)", "I1": "6 K (4 at 3.51 and 2 at 3.55 Å)", "I2": "6 K (2 at 3.39 and 4 at 3.40 Å)"}, "lowest_mixture_of_other_formulas": [{"formula": "KI", "space_group": "Fm-3m", "share_of_atoms": 0.5, "formation_energy_eV_per_atom": -1.693, "structure_is_from": "the Materials Project"}, {"formula": "KH", "space_group": "Fm-3m", "share_of_atoms": 0.25, "formation_energy_eV_per_atom": -0.309, "structure_is_from": "the Materials Project"}, {"formula": "K3Au2", "space_group": "C2/c", "share_of_atoms": 0.125, "formation_energy_eV_per_atom": -0.233, "structure_is_from": "our own calculations"}, {"formula": "K2Au3", "space_group": "Immm", "share_of_atoms": 0.125, "formation_energy_eV_per_atom": -0.31, "structure_is_from": "the Materials Project"}], "energy_above_that_mixture_meV_per_atom": 80}, "structure": {"cell": {"a": 8.115, "b": 4.685, "c": 8.155, "beta": 109.2}, "sites": [["K", "2m", 0.2177, 0, 0.7273], ["K", "2n", 0.2225, 0.5, 0.2572], ["Au", "1a", 0, 0, 0], ["H", "1f", 0, 0.5, 0.5], ["I", "1e", 0.5, 0.5, 0], ["I", "1g", 0.5, 0, 0.5]], "relaxed_in": "r²SCAN+rVV10", "before_relaxation": {"source": "a calculated one from the Alexandria database", "space_group": "P2/m", "cell": {"a": 8.3, "b": 4.782, "c": 8.309, "beta": 109.09}, "sites": [["K", "2m", 0.221, 0, 0.7283], ["K", "2n", 0.225, 0.5, 0.2595], ["Au", "1a", 0, 0, 0], ["H", "1f", 0, 0.5, 0.5], ["I", "1e", 0.5, 0.5, 0], ["I", "1g", 0.5, 0, 0.5]]}}, "notes_on_the_results": {"notes": ["No moments survive from a start with parallel spins.", "The band gap is direct, at the zone-boundary point k = (0, 0.5, 0.5). Here k is in the reciprocal axes of the conventional cell."], "on_the_method": {"known_error": "On compounds with a large volume per atom in our tests, it missed measured formation enthalpies by 0.06 eV per atom and volumes by 1.7% on average. Its competing phases and elements may have used any of our builds. Put on one zero, their energies agreed within 0.13 meV per atom in nine of ten, but about one magnetic run in fifty ended in another state."}}, "run_times": {"relaxation_and_ground_state": ["The learned potential PET-MAD, first guess at the structure, which DFT may not use (8 atoms): 14 s on 4 vCPUs (AMD EPYC).", "Our DFT code, r²SCAN+rVV10 single point, 2 runs (8 atoms): 3 s (24 k-points) and 7 s (32 k-points, spin-polarised) on 4 vCPUs (AMD EPYC).", "Our DFT code, r²SCAN+rVV10 relaxation (8 atoms, 32 k-points, 6 steps): 10 s on 4 vCPUs (AMD EPYC).", "Our DFT code, r²SCAN+rVV10 relaxation (8 atoms, 120 k-points, 2 steps): 6 s on 16 vCPUs (AMD EPYC).", "Our DFT code, r²SCAN+rVV10 single point with band energies (8 atoms, 32 k-points, bands at 97 k-points): 5 s on 16 vCPUs (AMD EPYC).", "Our DFT code, r²SCAN+rVV10 single point with band energies (8 atoms, 32 k-points, bands at 18 k-points): 5 s on 4 vCPUs (AMD EPYC).", "Our DFT code, r²SCAN+rVV10+SOC single point with band energies, 2 runs (8 atoms, 24 k-points): 5 s (bands at 10 k-points) and 13 s (with a search for the band edges over many further k-points) on 16 vCPUs.", "Together these used 10 vCPU-minutes."]}}